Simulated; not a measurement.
{"formula": "CeAuSb2", "space_group": "P4/nmm", "property": "magnetic moments under pressure", "method": {"name": "r²SCAN+rVV10, from cells of slightly less and more volume with the shape and atoms relaxed, at 0 K", "program": "dft", "known_error": "In our tests of r²SCAN on three strongly magnetic metals, the net moment's fall with pressure was within 12% of the measured one in two of them, but three times too small in YFe₂, and in 29 crystals whose d ln m/d ln V was 1 or more, another meta-GGA found no magnetic order in half, and typically differed by a factor of two in the rest."}, "notes": ["The values leave out spin–orbit coupling.", "The remaining notes are on the crystal's structure and ground state.", "r²SCAN leaves the 4f electron of trivalent Ce at the Fermi level, which can make an insulator a metal. A partly filled 4f shell has several states in r²SCAN, and a calculation can end in one that is up to 0.1 eV per atom above the lowest.", "r²SCAN+rVV10 can give a metal moments that are too large, or that the real one lacks, and can choose the wrong order."], "caution": "Some of these results are doubtful; see the notes after them.", "values": {"log_moment_slope_with_log_volume": null, "hydrostatic_bulk_modulus_GPa": null}, "structure": {"origin_choice": 2, "cell": {"a": 4.418, "c": 10.281}, "sites": [["Ce", "2c", 0.25, 0.25, 0.2539], ["Au", "2a", 0.75, 0.25, 0], ["Sb", "2b", 0.75, 0.25, 0.5], ["Sb", "2c", 0.25, 0.25, 0.8237]], "relaxed_in": "r²SCAN+rVV10", "starting_structure": "a calculated one from the Materials Project"}, "ground_state": {"method": "r²SCAN+rVV10", "program": "dft", "energy_above_hull_meV_per_atom": 8, "magnetic_order": "antiferromagnetic", "kind_of_order_is_decided_in_this_method": false}, "notes_on_the_results": {"notes": ["Under pressure the cell's shape doesn't follow smoothly, so the numbers that follow may be far off, and don't count as results. With 2% less and more volume (steps of 0.02 in ln V), and the shape and atoms relaxed, in the same magnetic order, the pressure changes by +1.51 and −1.38 GPa, which is a bulk modulus of 72.4 GPa. Each 1% of volume changes a by 0.27% and c by 0.47%. The integral of the spin density's size, which is 0.27 μB per atom, changes by −1.69% when squeezed and by +1.63% when stretched, so d ln m/d ln V is 0.83.", "Its elastic constants didn't settle whether the structure is mechanically stable, and these results are for it with its symmetry kept.", "The remaining notes are on the crystal's structure and ground state.", "The magnetic order is undecided, since the lowest states are too close to rank with confidence.", "A distortion to a lower symmetry strains the crystal by up to 0.3%, which is averaged out in the structure that is given."]}, "run_times": {"this_property": ["r²SCAN+rVV10 relaxation in a fixed cell, 9 runs (16 atoms, 216 k-points, spin-polarised): from 7.7 min (1 step) to 17 min (5 steps) on 16 vCPUs (AMD EPYC), summing to 2.1 h."]}}